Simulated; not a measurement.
{"formula": "GaTeCl", "space_group": "Pnnm", "property": "point defect", "of": {"defect": "Te on Cl's site"}, "method": {"name": "r²SCAN+rVV10 supercell at one k-point, searched from several starting structures in PBEsol, corrected for its size, and set against HSE06's band edges", "program": "VASP 6.6.1, with our DFT code for the band edges and the permittivity, and pydefect 0.10.1 for the correction"}, "notes": ["Charges from +3 to −1 were calculated, in a supercell of 48 atoms whose images lie 10.0 Å apart. There, at one mean-value k-point, away from Γ, VASP relaxed 15 defect structures with PBEsol, and then, with r²SCAN+rVV10, the best at each charge that the defect held. A relaxation stops, often at its first step in the second functional, once it is predicted to gain under 4 meV more in the first or 8 meV in the second, and that gain is counted. One that runs out of steps may have up to 50 meV left. The size correction (after Kumagai and Oba) uses a static permittivity of 5.5 to 11.6 by axis.", "The remaining notes are on the crystal's structure and ground state.", "The gap in r²SCAN+rVV10 is typically 20 to 30% too narrow, by our tests.", "With spin–orbit coupling a gap in r²SCAN+rVV10 is usually too narrow, so it needn't be nearer the real one than the gap without."], "caution": "Some of these results are doubtful; see the notes after them.", "values": {"host_band_gap_eV": 3.03, "stable_charges": [2, 1, 0, -1], "transition_levels": [{"charges": "+2/+1", "above_valence_band_eV": 0.13, "below_conduction_band_eV": 2.9}, {"charges": "+1/0", "above_valence_band_eV": 0.83, "below_conduction_band_eV": 2.2}, {"charges": "0/-1", "above_valence_band_eV": 1.61, "below_conduction_band_eV": 1.42}], "formation_energy_with_fermi_level_at_valence_band_top_eV": {"+3": 0.5, "+2": 0.16, "+1": 0.29, "0": 1.12, "-1": 2.73}, "formation_energy_with_fermi_level_in_mid_gap_eV": 1.12, "growth_for_these_energies": {"favours_the_defect": "most", "chemical_potentials_from_elements_at_0_K_eV": {"Te": -0.08, "Cl": -1.75}, "in_equilibrium_with": ["solid Ga₂Te₅ from the Materials Project", "solid Ga₃Te₃Cl from the Materials Project"]}, "opposite_growth": {"chemical_potentials_from_elements_at_0_K_eV": {"Te": -0.55, "Cl": -1.69}, "in_equilibrium_with": ["solid GaCl₂ (structure by analogy)"], "adds_to_formation_energy_eV": 0.52}, "unpaired_electrons": {"+2": 1, "+1": 0, "0": 1, "-1": 0}, "capture_of_a_carrier": {"charge_before": -1, "captures": "hole", "zero_phonon_line_eV": 1.61, "relaxation_energy_eV": 0.21, "mean_phonon_energy_meV": 21, "huang_rhys_factor": 10.0, "classical_barrier_to_nonradiative_capture_eV": 2.32, "emission_peak_if_radiative_eV": 1.4, "emission_width_at_300_K_eV": 0.25}}, "structure": {"cell": {"a": 5.847, "b": 14.401, "c": 4.086}, "sites": [["Ga", "4g", 0.0168, 0.1875, 0], ["Te", "4g", 0.2417, 0.3455, 0], ["Cl", "4g", 0.2622, 0.0727, 0]], "relaxed_in": "r²SCAN+rVV10", "starting_structure": "a measured one from the Crystallography Open Database"}, "ground_state": {"method": "r²SCAN+rVV10", "program": "our DFT code", "energy_above_hull_meV_per_atom": 0, "magnetic_order": "none"}, "notes_on_the_results": {"notes": ["Aligned by the mean electrostatic potential, HSE06's valence-band top lies 0.25 eV below r²SCAN+rVV10's, and its conduction-band bottom 0.26 eV above r²SCAN+rVV10's, whose gap is 2.52 eV with the supercell's settings. These values leave out spin–orbit coupling, which narrows the ground state's gap by 0.16 eV. Unless it is said below, a deep level stays put while those edges move, so its depth changes by that edge's shift.", "At a charge of −1, it has 1 Ga at 2.46 Å, where Cl had 1 Ga at 2.19 Å, and lies 0.3 Å off the site. At a charge of 0, with one unpaired electron and 64% of the atoms' spin on one Te, it has 1 Ga at 2.53 Å, where Cl had 1 Ga at 2.19 Å, and lies 0.3 Å off the site. At a charge of +1, it has 1 Ga at 2.61 Å and 1 Te at 2.79 Å, where Cl had 1 Ga at 2.19 Å, and lies 0.7 Å off the site. At a charge of +2, with one unpaired electron and 54% of the atoms' spin on one Te, it has 1 Ga at 2.71 Å, 1 Te at 2.85 Å and 1 Cl at 3.25 Å, where Cl had 1 Ga at 2.19 Å, and lies 0.7 Å off the site.", "At a charge of +3 it or the atoms near it can rearrange, but the best such structure that was found misses being stable by 0.34 eV where it comes nearest: it has 1 Ga at 2.80 Å, 1 Cl at 3.04 Å and 2 Te at 3.13 Å, where Cl had 1 Ga at 2.19 Å, and lies 0.7 Å off the site.", "At a charge of −1 the defect can capture a hole from the valence-band top, which frees 1.61 eV. The atoms then move, by 4.9 amu^½ Å in mass-weighted distance, and give 0.21 eV to phonons, so the emission peaks at 1.40 eV. Of that relaxation, 0.09 eV is the correction for the cell's size, mostly for the ions' polarisation beyond it. The motion and its forces are only those within the cell. By the forces that set off that motion, the phonons' mean energy is 21 meV, and so the Huang–Rhys factor is 10.0. That makes the band 0.16 eV wide at half its height in the cold, and 0.25 eV at 300 K. The two states' parabolas cross 2.3 eV up, which is the classical barrier to capture without light. Any error in HSE06's gap passes into these energies. Stiff modes rule the phonons' mean energy, so the Huang–Rhys factor is a lower bound. In our tests in GaN, this method's emission peaks were 0.15 to 0.9 eV too low.", "That near the valence-band top, and at so high a charge, (+2/+1) may not lie in the gap at all, given the error of the correction for the cell's size.", "Cl₂ is taken as no richer than at 1000 K and 1 bar, and all else is at 0 K. With the Fermi level less than 0.30 eV below the conduction-band bottom its energy is below zero, so it would form until it had pushed the Fermi level back. The supercell's shape and volume were held, and the strain around this Te reaches its images, so the formation energies may be too high or too low.", "The level (+2/+1) lies inside r²SCAN's own valence band, and would leave the gap if it moved with that edge to HSE06's. Only the nearest neighbours are listed, so longer bonds may be left out. HSE06 often makes so wide a gap too narrow, by a few tenths of an eV or, in the widest, by over 2 eV, so levels may lie further from one edge or both than is given, and one just inside the true gap may be missed. The edges' error also passes into the formation energies of charged states, and of those with a shallow or localised carrier.", "The remaining notes are on the crystal's structure and ground state.", "Learned potentials relaxed some other structures of this formula and put them higher, and DFT didn't calculate them, so one may still be lower."], "on_the_method": {"known_error": "This sort of defect wasn't checked systematically, but donors' levels deeper than 0.1 eV were 0.4 eV from measured ones on average, and anion vacancies' 0.6 eV; formation energies were 0.5 eV off for Schottky and Frenkel pairs, nearly all in halides, and a like calculation of neutral oxygen vacancies was 0.8 eV off."}}, "run_times": {"this_property": ["Our DFT code, r²SCAN single point, 2 runs (12 atoms): 10 s (24 k-points) and 18 s (112 k-points) on 4 vCPUs (AMD EPYC).", "Our DFT code, r²SCAN single point with band energies (12 atoms, 24 k-points, bands at 58 k-points): 9 s on 16 vCPUs (AMD EPYC).", "Our DFT code, r²SCAN single point with band energies, 2 runs (12 atoms, 24 k-points): 8 s (bands at 7 k-points) and 17 s (bands at 27 k-points) on 4 vCPUs (AMD EPYC).", "Our DFT code, HSE06 single point with band energies (12 atoms, 24 k-points, bands at 2 k-points): 72 s on 16 vCPUs (AMD EPYC).", "Our DFT code, r²SCAN single point with band energies (12 atoms, 64 k-points, bands at 4 k-points): 17 s on 4 vCPUs (Intel Xeon).", "Our DFT code, r²SCAN DFPT Γ-point phonons, permittivity and Born charges with their ground state (12 atoms, 48 k-points, 210-point k-mesh for the density and further k-points of its own for the field's response): 1.7 min on 16 vCPUs (AMD EPYC).", "pydefect, finite-size charge corrections, 17 runs: 2 to 3 s each on 4 vCPUs (AMD EPYC), summing to 40 s.", "Its runs, timed or not, include those on the perfect crystal, and any on an element, but not those behind its hull of competing phases."]}}